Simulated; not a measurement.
{"formula": "Pb2O3", "space_group": "Cmcm", "property": "Seebeck coefficient against doping and temperature", "of": {"carriers": "holes"}, "method": {"name": "Boltzmann equation at a constant relaxation time, on HSE06's bands with spin–orbit coupling, as our own script fitted them to its levels and r²SCAN's", "program": "The DFT code and BoltzTraP2 26.3.1", "known_error": "In our only tests with gaps over 1 eV in r²SCAN, on three oxides and TiCoSb, whose gaps reach 2.2 eV, it fell short of all 14 measured coefficients, typically by a third. Our checks add no k-points between the lines that a note describes, so a value can occasionally be off by several times what they show, above all where many bands cross near an edge, as in a supercell."}, "notes": ["Each mass is that of one parabolic band with as many holes and the same conductivity or Seebeck coefficient.", "The values without an axis are for grains of all orientations side by side.", "While one sign of carrier conducts, the coefficient depends on how the relaxation time changes with energy, and not on its length. The second set of values has scattering in proportion to the density of states, which in doped crystals missed measurements by more, nearly always falling short, and sometimes had the wrong sign.", "Doping only moves the Fermi level in the static crystal's bands, which is crude at 10²¹ per cm³. Phonon drag and polarons are left out, and whether the crystal can be so doped or so heated isn't calculated.", "The remaining notes are on the crystal's structure and ground state.", "The gap in r²SCAN+rVV10 is typically 20 to 30% too narrow, by our tests."], "caution": "Some of these results are doubtful; see the notes after them.", "structure": {"cell": {"a": 3.341, "b": 11.045, "c": 8.15}, "sites": [["Pb", "4a", 0, 0, 0], ["Pb", "4c", 0, 0.2707, 0.25], ["O", "4c", 0, 0.9247, 0.25], ["O", "8f", 0, 0.3729, 0.5358]], "relaxed_in": "r²SCAN+rVV10", "starting_structure": "a calculated one from the Alexandria database"}, "values": {"net_doping_per_cm3": [1e+18, 1e+19, 1e+20, 1e+21], "seebeck_coefficient_microvolt_per_K": {"300 K": [630, 433, 249, 124], "600 K": [767, 569, 374, 195], "900 K": [823, 624, 427, 235]}, "seebeck_coefficient_with_scattering_by_density_of_states_microvolt_per_K": {"300 K": [538, 341, 152, 23], "600 K": [668, 470, 277, 123], "900 K": [758, 560, 365, 194]}, "seebeck_coefficient_by_axis_microvolt_per_K": {"a": {"300 K": [623, 426, 240, 111], "600 K": [753, 555, 360, 182], "900 K": [811, 613, 416, 226]}, "b": {"300 K": [645, 448, 267, 143], "600 K": [791, 593, 398, 216], "900 K": [846, 648, 450, 257]}, "c": {"300 K": [634, 437, 254, 131], "600 K": [773, 575, 380, 200], "900 K": [825, 626, 429, 236]}}, "conductivity_over_relaxation_time_1e18_per_ohm_m_s": {"300 K": [0.019, 0.19, 1.8, 13], "600 K": [0.013, 0.13, 1.3, 11], "900 K": [0.011, 0.11, 1.1, 10]}, "conductivity_over_relaxation_time_by_axis_1e18_per_ohm_m_s": {"a": {"300 K": [0.029, 0.28, 2.7, 18], "600 K": [0.018, 0.18, 1.7, 15], "900 K": [0.014, 0.14, 1.4, 13]}, "b": {"300 K": [0.0074, 0.074, 0.71, 6.1], "600 K": [0.006, 0.06, 0.6, 5.6], "900 K": [0.0057, 0.057, 0.57, 5.6]}, "c": {"300 K": [0.021, 0.21, 2.0, 15], "600 K": [0.015, 0.15, 1.5, 14], "900 K": [0.013, 0.13, 1.3, 12]}}, "undoped_seebeck_coefficient_microvolt_per_K": {"900 K": -671}, "undoped_seebeck_coefficient_with_scattering_by_density_of_states_microvolt_per_K": {"900 K": -1027}, "undoped_seebeck_coefficient_by_axis_microvolt_per_K": {"a": {"900 K": -566}, "b": {"900 K": -882}, "c": {"900 K": -549}}, "undoped_conductivity_over_relaxation_time_1e18_per_ohm_m_s": {"900 K": 8.7e-05}, "undoped_conductivity_over_relaxation_time_by_axis_1e18_per_ohm_m_s": {"a": {"900 K": 8.9e-05}, "b": {"900 K": 9.1e-05}, "c": {"900 K": 8.1e-05}}, "undoped_carriers_of_each_sign_per_cm3": {"900 K": 1400000000000000.0}, "fermi_level_below_the_valence_band_top_eV": {"300 K": [-0.12, -0.06, 0.01, 0.09], "600 K": [-0.32, -0.2, -0.08, 0.05], "900 K": [-0.55, -0.37, -0.19, 0.01]}, "conductivity_mass_in_electron_masses": {"300 K": [1.5, 1.5, 1.6, 2.1], "600 K": [2.2, 2.2, 2.2, 2.5], "900 K": [2.6, 2.6, 2.6, 2.7]}, "seebeck_mass_in_electron_masses": {"300 K": [2.9, 2.9, 3.1, 4.7], "600 K": [4.2, 4.2, 4.2, 4.6], "900 K": [4.3, 4.3, 4.3, 4.3]}, "highest_power_factor_over_relaxation_time_1e10_W_per_m_K2_s": {"300 K": 20, "600 K": 43, "900 K": 57}, "doping_at_that_power_factor_per_cm3": {"300 K": 1e+21, "600 K": 1e+21, "900 K": 1e+21}, "seebeck_coefficient_at_that_power_factor_microvolt_per_K": {"300 K": 124, "600 K": 195, "900 K": 235}, "gap_of_these_bands_eV": 1.86}, "ground_state": {"method": "r²SCAN+rVV10", "program": "dft", "energy_above_hull_meV_per_atom": 16, "magnetic_order": "none"}, "notes_on_the_results": {"notes": ["The bands are r²SCAN's, corrected by a fit to HSE06's own levels at 56 k-points. Near the edges the fit misses a point that is left out of it by about 5 meV, on average.", "The bands have a gap of 1.86 eV, against a gap of 1.27 eV in r²SCAN with spin–orbit coupling.", "Within 0.3 eV of their top, the valence bands have maxima at a point near k = (0.18, 0, 0) (2 valleys), at a point near k = (0.02, 1, 0.37) (2 valleys, 0.08 eV lower) and at the zone-boundary point k = (0, 1, 0.5) (one valley, 0.11 eV lower). Here k is in the reciprocal axes of the conventional cell. Valleys with a barrier of under 15 meV between them count as one. Where two bands cross, the interpolation can make the crossing look like a valley.", "The sums count the calculated bands' states within 1.2 eV of the band edges, with BoltzTraP2's limit on the Fermi function's argument (fd._FD_XMAX) set to 60. For the second set, our script finds the mean squared velocity at each energy in bins of 0.005 meV, on up to eight randomly shifted k-meshes.", "BoltzTraP2 interpolated the bands from 641 k-points that symmetry leaves distinct, and misses further points near the edges by about 1 meV. The crystal's lattice planes lie up to 8.2 Å apart, so each k-point near a band edge was put on a line of 12 across the zone, at right angles to those planes. As a check, the sums were repeated with lines of half as many, and with a Fourier series that is smoother from one line to the next, each time with other random shifts. That changes the given tables of Seebeck coefficients and conductivities by 4% or less, with a coefficient's size taken as at least 86 μV/K and at most 500.", "The undoped values hang on the gap, and the coefficient above all on the assumption that electrons and holes have the same relaxation time. At 900 K they hold only for a perfect crystal, since a real one's defects can outnumber so few carriers. At 300 and 600 K so few carriers cross the gap that they aren't given.", "The highest power factor is sought among the dopings of 10¹⁷ to 10²¹ per cm³ that give the coefficient the carriers' own sign, and leave the Fermi level within 0.5 eV of the gap. At 300, 600 and 900 K it is still rising at one of those limits.", "The remaining notes are on the crystal's structure and ground state.", "The crystal lies 16 meV per atom above another structure of this formula, one from the Materials Project in space group P2_1/c."]}, "run_times": {"this_property": ["r²SCAN single point, 2 runs (10 atoms): 6 s (81 k-points) and 12 s (288 k-points) on 4 vCPUs (AMD EPYC).", "r²SCAN single point with band energies, 2 runs (10 atoms, 81 k-points): 7 s (bands at 15 k-points) and 13 s (bands at 102 k-points) on 4 vCPUs (AMD EPYC).", "r²SCAN+SOC single point with band energies, 6 runs (10 atoms, 81 k-points): from 9 s (bands at 66 k-points) to 27 s (bands at 94 k-points) on 16 vCPUs, summing to 87 s.", "r²SCAN+SOC single point with band energies (10 atoms, 81 k-points, bands at 4 k-points): 11 s on 4 vCPUs (Intel Xeon).", "Gaussian-process model of a hybrid's correction to the bands, 3 runs: 1 to 2 s each on 4 vCPUs (AMD EPYC), summing to 4 s.", "HSE06+SOC single point with band energies, 2 runs (10 atoms, 24 k-points, light settings): 34 s (bands at 20 k-points) and 45 s (bands at 25 k-points) on 16 vCPUs (AMD EPYC).", "r²SCAN+SOC single point with band energies, 3 runs (10 atoms, 81 k-points): from 14 s (bands at 133 k-points) to 25 s (bands at 134 k-points) on 16 vCPUs (Intel Xeon), summing to 56 s.", "BoltzTraP2, band interpolation and Boltzmann transport, 3 runs (10 atoms, 6 bands): from 12 s (387 irreducible k-points) to 14 s (641 irreducible k-points) on 4 vCPUs (AMD EPYC), summing to 39 s.", "BoltzTraP2, band interpolation and search for valleys (10 atoms, 6 bands, 247 irreducible k-points): 3 s on 4 vCPUs (AMD EPYC).", "Together these used 66 vCPU-minutes."]}}